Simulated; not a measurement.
{"property": "how strain changes a hop's barrier", "host": "hcp Ru", "formula": "Ru", "defect": "In on a site of Ru paired with a vacancy of Ru", "symbol": "In_Ru–v_Ru", "method": "Plane-wave PAW DFT, in a supercell of 96 sites with 4×4×4 k-points, Methfessel–Paxton smearing of 0.2 eV and the defect's own symmetry, at 0 K and without vibrations, dispersion or spin–orbit coupling. The starts are the lowest form and the highest saddle of the lowest path for long-range travel that a search with elastic bands had found in r²SCAN, without strain and with an older build. That path keeps the vacancy within 3.8 Å of the guest. PBEsol relaxed the atoms to 0.005 eV/Å without strain, and to 0.01 at each strain of the series. The saddle, to twice those forces, came from a minimum-mode search on 2×2×2 k-points that tested its curvature and order once but not its ends, and was mostly followed by relaxations across that mode and our own Newton steps along it. r²SCAN and RPBE each moved the atoms again, without strain. Each method has its own lattice and elastic constants, and its cutoff's middle is 390 eV in PBEsol, 450 eV in r²SCAN and 390 eV in RPBE. Each relaxed cell was searched for lower electronic states of that symmetry. A strained one starts from the unstrained structure and magnetic order, so another form may come lower under strain. Dipoles come from the stress less the perfect supercell's, averaged over the defect's own symmetry.", "known_error": "This kind missed its check against measurements. The main methods missed five measured migration volumes, all small and four of them in metals, by 93% of their mean size on average, and one in its sign. PBEsol came within 15% on average of ten activation volumes of diffusion in Cu, Ag, Au and Al, but those are mostly the vacancy's formation. Five interstitials' anisotropies at rest in bcc metals came within 4% on average, though four were measured only as one range. No compound or saddle's anisotropy was checked. The k-mesh suits the barrier and the migration volume, in which its error mostly cancels, but is coarse for each state's own relaxation volume and dipole. ", "definitions": "Strain and stress are positive in tension. The conventional cell's a lies along x and its b in the plane of x and y, and tensors are listed as xx, yy, zz, yz, xz and xy. The elastic dipole is minus the formation energy's slope in the strain, with the atoms' chemical potentials fixed. The relaxation volume is that energy's slope in the pressure, where 1 Å³ is 6.24 meV/GPa. It's the crystal's change of volume at a fixed number of sites. An atom's listed neighbours are only its nearest, and may leave out bonds that are over about a tenth longer. So these volumes and the series leave out the new site that a vacancy's atom may take elsewhere, which its formation volume and enthalpy would include. The barrier is the saddle's energy over the lowest form's, which needn't lie beside it, and leaves out the defect's formation. The migration dipole is the saddle's less the mean over the lowest form's orientations, and a positive migration volume means that pressure raises the barrier. Under biaxial strain the crystal is a film on the named plane with a free face, and under uniaxial stress a bar along the named direction with free sides, both by linear elasticity. Slopes are for the printed orientation under each equivalent plane or direction. The series takes at each sign the one that lowers the energy most, as if the defect could turn, and does so for the form and the saddle separately, so it gives the easiest copy of this hop, which needn't be enough for long-range travel. The barrier's slopes hold only while a strain splits the lowest form's orientations by less than kT.", "notes": ["In this host the slopes under biaxial strain or uniaxial stress may depend on the k-mesh. In three of eight repeats on a finer k-mesh in non-cubic metals, a single defect's slope under biaxial strain or uniaxial stress moved by 12 to 17%, while its volume held.", "Another form lay within 0.15 eV of the lowest, and could fall below it under strain.", "Another path's top lay within 0.15 eV of this saddle, and could come lower under strain."], "host_crystal": {"space_group": "P6_3/mmc", "a_b_c_Å": {"PBEsol": [2.691, 2.691, 4.247], "r²SCAN": [2.704, 2.704, 4.262], "RPBE": [2.734, 2.734, 4.312]}, "volume_per_atom_Å3": {"PBEsol": 13.32, "r²SCAN": 13.49, "RPBE": 13.96}, "bulk_modulus_GPa": {"PBEsol": 347, "r²SCAN": 338, "RPBE": 296}, "elastic_constants_in_PBEsol_GPa": {"C11": 630, "C12": 203, "C13": 189, "C33": 711, "C44": 209, "C66": 214}}, "lowest_form": {"structure_in_PBEsol": {"point_group_within_0.04_Å": "m", "in_words": "One In has 11 Ru at 2.65 to 2.81 Å, and lies 0.16 Å from a site of Ru, which in the perfect crystal has 12 neighbours at a mean 2.66 Å. A site of Ru, which in the perfect crystal has 12 neighbours at a mean 2.66 Å, is empty, with 1 In at 2.47 Å and 11 Ru at 2.60 to 2.74 Å from its middle.", "nearest_atoms_Å": ["In -0.64 0.37 -1.00", "Ru 0.63 -1.88 3.11", "Ru 1.95 0.39 3.11", "Ru -0.69 0.40 3.13", "Ru -0.72 2.01 1.08", "Ru -2.10 -0.38 1.08", "Ru 0.68 -1.97 -1.14", "Ru 2.04 0.39 -1.14", "Ru 1.98 -2.69 1.01", "Ru 3.32 -0.37 1.01", "Ru 1.98 1.96 1.00", "Ru -0.70 -2.69 1.00", "Ru 0.66 -0.38 -3.31", "Ru 0.67 2.78 -1.11", "Ru -2.07 -1.97 -1.11", "Ru -0.71 1.98 -3.29", "Ru -2.07 -0.37 -3.29", "Ru -2.08 2.78 -1.12", "Ru -3.44 0.41 -1.12"]}, "Bader_charges_and_volumes_in_PBEsol": "In +0.51 e and 14.3 Å³", "elastic_dipole_eV": {"PBEsol": [2.1, 1.6, 6.0, 1.1, -1.8, -0.5], "r²SCAN": [2.5, 2.0, 6.4, 1.0, -1.8, -0.5], "RPBE": [3.2, 2.7, 6.9, 1.1, -1.9, -0.5]}, "relaxation_volume_Å3": {"PBEsol": 1.4, "r²SCAN": 1.7, "RPBE": 2.2}}, "saddle": {"structure_in_PBEsol": {"point_group_within_0.04_Å": "1", "in_words": "One In has 11 Ru at 2.58 to 2.81 Å, and lies on a site of Ru, which in the perfect crystal has 12 neighbours at a mean 2.66 Å. One Ru lies between the sites, with 3 Ru at 2.34 to 2.47 Å and 1 In at 2.58 Å. A site of Ru, which in the perfect crystal has 12 neighbours at a mean 2.66 Å, is empty, with 10 Ru at 2.57 to 2.86 Å and 1 In at 2.70 Å from its middle. A site of Ru, which in the perfect crystal has 12 neighbours at a mean 2.66 Å, is empty, with 10 Ru at 2.60 to 2.82 Å and 1 In at 2.78 Å from its middle.", "nearest_atoms_Å": ["In -1.07 1.25 -0.84", "Ru 0.45 -0.48 0.32", "Ru 1.77 -2.06 1.43", "Ru -1.12 -2.02 1.39", "Ru 1.74 1.25 -0.87", "Ru 0.31 -1.14 3.38", "Ru 1.62 -1.92 -2.92", "Ru 1.63 1.15 3.43", "Ru -1.01 -1.91 -2.92", "Ru -1.01 1.15 3.45", "Ru 0.34 0.37 -2.98", "Ru -1.04 2.79 -3.01", "Ru 2.97 0.38 1.31", "Ru 2.97 -1.15 -0.79", "Ru -2.36 0.35 1.36", "Ru -1.03 2.74 1.39", "Ru -1.03 -3.48 -0.80", "Ru 1.66 -3.48 -0.79", "Ru 1.66 2.72 1.32", "Ru -2.41 0.38 -3.00"]}, "Bader_charges_and_volumes_in_PBEsol": "In +0.45 e and 13.6 Å³; Ru +0.00 e and 16.6 Å³", "elastic_dipole_eV": {"PBEsol": [3.5, 12.4, 10.6, -7.1, 0.8, -0.8], "r²SCAN": [4.3, 12.7, 11.5, -6.7, 0.9, -0.9], "RPBE": [4.8, 12.4, 11.6, -6.4, 0.7, -0.8]}, "relaxation_volume_Å3": {"PBEsol": 4.0, "r²SCAN": 4.5, "RPBE": 5.2}}, "hop": {"largest_moves_between_its_ends": "Ru by (0.0, 1.6, 2.2) Å", "barrier_eV": {"PBEsol": 2.66, "r²SCAN": 2.58, "RPBE": 2.4}, "migration_dipole_eV": {"PBEsol": [1.6, 10.5, 4.7, -7.1, 0.8, -0.8], "r²SCAN": [2.0, 10.5, 5.1, -6.7, 0.9, -0.9], "RPBE": [1.8, 9.4, 4.8, -6.4, 0.7, -0.8]}, "migration_volume_Å3": {"PBEsol": 2.6, "r²SCAN": 2.8, "RPBE": 2.9}, "slopes_of_the_barrier": {"meV_per_%_of_biaxial_strain": {"(0 0 1)": {"PBEsol": -97, "r²SCAN": -98, "RPBE": -88}}, "meV_per_%_of_strain_under_uniaxial_stress": {"[1 0 0]": {"PBEsol": 20, "r²SCAN": 17, "RPBE": 15}, "[1 1 0]": {"PBEsol": -55, "r²SCAN": -53, "RPBE": -47}, "[0 1 0]": {"PBEsol": -73, "r²SCAN": -73, "RPBE": -66}}}, "classical_rates_with_an_assumed_prefactor_of_1e13_per_s": {"at_400_°C": {"log10_of_hops_per_s": {"PBEsol": -6.9, "r²SCAN": -6.3, "RPBE": -5.0}, "factor_at_1_GPa_of_pressure": {"PBEsol": 0.76, "r²SCAN": 0.74, "RPBE": 0.73}, "range_of_the_methods_in_decades": 2.0}}}, "agreement_of_the_methods": "Each of the defect's volumes and slopes has 3 methods. Of the 7 that aren't close to zero, they agree on every sign, and their range is a median 14% of the largest size.", "series_in_PBEsol": {"hydrostatic_pressure": {"volume_change_%": [-1.5, 0.0, 1.5], "pressure_GPa": [5.41, 0.0, -5.01], "lowest_form": {"mean_distance_from_In_to_its_11_nearest_Ru_Å": [2.723, 2.741, 2.759], "mean_distance_from_an_empty_site_of_Ru_to_its_neighbours_Å": [2.637, 2.655, 2.673]}, "saddle": {"mean_distance_from_In_to_its_11_nearest_Ru_Å": [2.687, 2.705, 2.723], "mean_distance_from_an_empty_site_of_Ru_to_its_neighbours_less_any_that_has_left_its_site_Å": [2.682, 2.699, 2.716]}, "barrier_eV": [2.744, 2.659, 2.574]}, "biaxial_strain_on_(0 0 1)": {"strain_%": [-2.0, -1.0, 0.0, 1.0, 2.0], "stress_GPa": [-16.55, -7.79, 0.0, 6.87, 12.88], "volume_change_per_unit_strain": 1.47, "lowest_form": {"mean_distance_from_In_to_its_11_nearest_Ru_Å": [2.706, 2.723, 2.741, 2.76, 2.781], "mean_distance_from_an_empty_site_of_Ru_to_its_neighbours_Å": [2.622, 2.638, 2.655, 2.672, 2.689]}, "saddle": {"mean_distance_from_In_to_its_11_nearest_Ru_Å": [2.671, 2.688, 2.705, 2.723, 2.742], "mean_distance_from_an_empty_site_of_Ru_to_its_neighbours_less_any_that_has_left_its_site_Å": [2.666, 2.683, 2.699, 2.716, 2.732]}, "barrier_eV": [2.804, 2.746, 2.659, 2.555, 2.44]}, "uniaxial_stress_along_[1 0 0]_unless_another_is_named": {"strain_%": [-1.0, 0.0, 1.0], "stress_GPa": [-5.65, 0.0, 5.15], "volume_change_per_unit_strain": 0.54, "lowest_form": {"direction": ["[1 1 0]", null, "[1 0 0]"], "mean_distance_from_In_to_its_11_nearest_Ru_Å": [2.736, 2.741, 2.749], "mean_distance_from_an_empty_site_of_Ru_to_its_neighbours_Å": [2.648, 2.655, 2.661]}, "saddle": {"direction": ["[1 0 0]", null, "[0 1 0]"], "mean_distance_from_In_to_its_11_nearest_Ru_Å": [2.697, 2.705, 2.71], "mean_distance_from_an_empty_site_of_Ru_to_its_neighbours_less_any_that_has_left_its_site_Å": [2.692, 2.699, 2.704]}, "barrier_eV": [2.642, 2.659, 2.587]}}, "run_times": ["PBEsol relaxation and search for lower states of the perfect supercell, in the DFT code (96 atoms): 56 s on 32 vCPUs (AMD EPYC).", "PBEsol relaxation and search for lower states, in the DFT code (95 atoms): 464 s on 32 vCPUs (AMD EPYC).", "PBEsol relaxations and searches for lower states under strain of the perfect supercell, in the DFT code, 5 runs (96 atoms): 111 to 219 s each on 32 vCPUs (AMD EPYC).", "PBEsol relaxations and searches for lower states under strain, in the DFT code, 3 runs (95 atoms): 934 to 1,809 s each on 32 vCPUs (AMD EPYC).", "PBEsol saddle search, in the DFT code (95 atoms): 415 s on 32 vCPUs (AMD EPYC).", "PBEsol saddle search and search for lower states, in the DFT code (95 atoms): 611 s on 32 vCPUs (AMD EPYC).", "PBEsol saddle searches and searches for lower states under strain, in the DFT code, 3 runs (95 atoms): 935 to 2,247 s each on 32 vCPUs (AMD EPYC).", "r²SCAN relaxation and search for lower states of the perfect supercell, in the DFT code (96 atoms): 87 s on 32 vCPUs (AMD EPYC).", "r²SCAN relaxation and search for lower states, in the DFT code (95 atoms): 961 s on 32 vCPUs (AMD EPYC).", "r²SCAN saddle search and search for lower states, in the DFT code (95 atoms): 1,236 s on 32 vCPUs (AMD EPYC).", "RPBE relaxation and search for lower states of the perfect supercell, in the DFT code (96 atoms): 60 s on 32 vCPUs (AMD EPYC).", "RPBE relaxation and search for lower states, in the DFT code (95 atoms): 411 s on 32 vCPUs (AMD EPYC).", "RPBE saddle search and search for lower states, in the DFT code (95 atoms): 600 s on 32 vCPUs (AMD EPYC)."]}